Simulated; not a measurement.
{"formula": "Li4RhPdCd2", "space_group": "P-4m2", "property": "plasma frequency and Fermi velocity", "method": {"name": "r²SCAN", "program": "The DFT code and BoltzTraP2 26.3.1", "known_error": "In our tests on 28 metals, its plasma frequencies missed the measured ones by 13% in the median and were mostly too high, most of all in the magnets Fe and FeSn, at 1.7 and 2.6 times the measured."}, "notes": ["BoltzTraP2 interpolated the bands from 165 irreducible k-points. The sums over the Fermi surface are at 300 K, without spin–orbit coupling. The plasma frequency is Drude's, unscreened. All electrons are taken to have one mean free path λ, which isn't calculated. Correlations that make electrons heavier are left out."], "structure": {"cell": {"a": 4.418, "c": 6.401}, "sites": [["Li", "1a", 0, 0, 0], ["Li", "1c", 0.5, 0.5, 0.5], ["Li", "2g", 0, 0.5, 0.2469], ["Rh", "1b", 0.5, 0.5, 0], ["Pd", "1d", 0, 0, 0.5], ["Cd", "2g", 0, 0.5, 0.7563]], "relaxed_in": "r²SCAN", "starting_structure": "a calculated one from the Open Quantum Materials Database"}, "values": {"plasma_frequency_eV": 5.05, "rms_fermi_velocity_1e5_m_per_s": 6.61, "resistivity_times_mean_free_path_1e-16_ohm_m2": 14.5, "lowest_plasma_frequency_eV": 4.97, "highest_plasma_frequency_eV": 5.2, "resistivity_times_mean_free_path_along_best_axis_1e-16_ohm_m2": 13.9, "resistivity_times_mean_free_path_along_worst_axis_1e-16_ohm_m2": 14.8}, "ground_state": {"method": "r²SCAN", "program": "dft", "energy_above_hull_meV_per_atom": 3, "magnetic_order": "none"}, "notes_on_the_results": {"notes": ["The plasma frequency is 4.97 eV in the ab plane and 5.20 along c, with a root mean square of 5.05. On their own k-mesh, these sums have 0.35 states per eV and atom at the Fermi level.", "The resistivity times λ is 14.8 × 10⁻¹⁶ Ω m² in the ab plane and 13.9 along c, with a harmonic mean of 14.5."]}, "run_times": {"this_property": ["r²SCAN single point with band energies, 2 runs (8 atoms, 384 k-points): 18 s (bands at 72 k-points) and 28 s (bands at 165 k-points) on 4 vCPUs.", "r²SCAN single point with band energies (8 atoms, 384 k-points, bands at 320 k-points): 16 s on 16 vCPUs (Intel Xeon).", "BoltzTraP2, band interpolation and Boltzmann transport, 2 runs (8 atoms, 6 bands): 8 s (72 irreducible k-points) and 9 s (165 irreducible k-points) on 4 vCPUs (AMD EPYC).", "Together these used 8.5 vCPU-minutes."]}}